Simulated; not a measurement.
{"series": "Responses to fields and strains: Fluorite oxides with 1 La on cation sites, 1 Y on cation sites and 1 anion vacancy, in a cell of 32 formula units, stress-free", "what_changes": "the host", "about": "These values are gathered from the members' own records, and the series may have further members that aren't given here. A pair of members is compared in the methods that have both. The methods disagree on it if two put it in opposite orders, each by more than any stated margin, and it's otherwise too close to tell if one is within that margin. Signs are counted likewise. A percentage is null where the mean size is within the margin. Agreement between methods doesn't show that they're right.", "quantities": [{"quantity": "the polar phase's mean static permittivity", "methods_and_checks": ["DFT, for one domain at 0 K, from structures that the learned potential PET-MAD proposed. Each functional has its own relaxations. Against measurements, the static permittivity of stress-free cells in r²SCAN+rVV10 had errors of −31 to +145% (8 values) in HfO2 and its alloys and −11 to +27% (6 values) in ZrO2 and its alloys."], "members": [{"member": "Hf0.5Zr0.5O2", "r²SCAN+rVV10": 23.3, "r²SCAN": 24.1, "PBEsol": 24.7, "LDA": 23.2, "HSE06": 23.2}, {"member": "HfO2", "r²SCAN+rVV10": 21.4, "r²SCAN": 22.1, "PBEsol": 22.7, "LDA": 21.5, "HSE06": 21.4}, {"member": "ZrO2", "r²SCAN+rVV10": 25.5, "r²SCAN": 26.3, "PBEsol": 26.8, "LDA": 25.1, "HSE06": 25.4}], "agreement": {"margin": 0.3, "all methods": {"on_each_member's_sign": {"agree": 3, "disagree": 0}, "on_each_pair's_order": {"agree": 3, "disagree": 0}}, "r²SCAN against r²SCAN+rVV10": {"on_each_member's_sign": {"agree": 3, "disagree": 0}, "on_each_pair's_order": {"agree": 3, "disagree": 0}, "mean_difference": 0.767, "mean_absolute_difference_as_percent_of_the_mean_size": 3.3, "mean_absolute_difference_in_changes_between_members_as_percent_of_their_mean_size": 2.4}, "PBEsol against r²SCAN+rVV10": {"on_each_member's_sign": {"agree": 3, "disagree": 0}, "on_each_pair's_order": {"agree": 3, "disagree": 0}, "mean_difference": 1.33, "mean_absolute_difference_as_percent_of_the_mean_size": 5.7, "mean_absolute_difference_in_changes_between_members_as_percent_of_their_mean_size": 2.4}, "LDA against r²SCAN+rVV10": {"on_each_member's_sign": {"agree": 3, "disagree": 0}, "on_each_pair's_order": {"agree": 3, "disagree": 0}, "mean_difference": -0.133, "mean_absolute_difference_as_percent_of_the_mean_size": 0.9, "mean_absolute_difference_in_changes_between_members_as_percent_of_their_mean_size": 12.2}, "HSE06 against r²SCAN+rVV10": {"on_each_member's_sign": {"agree": 3, "disagree": 0}, "on_each_pair's_order": {"agree": 3, "disagree": 0}, "mean_difference": -0.0667, "mean_absolute_difference_as_percent_of_the_mean_size": 0.3, "mean_absolute_difference_in_changes_between_members_as_percent_of_their_mean_size": 2.4}}}, {"quantity": "the polar phase's e33, in C/m²", "methods_and_checks": ["DFT, for one domain at 0 K, from structures that the learned potential PET-MAD proposed. Each functional has its own relaxations. Signs are for an axis along the polarisation, as counted from the fluorite structure. This quantity wasn't checked against measurements in HfO2 or ZrO2."], "members": [{"member": "Hf0.5Zr0.5O2", "r²SCAN+rVV10": -1.58, "r²SCAN": -1.41, "PBEsol": -1.48, "LDA": -1.68, "HSE06": -1.35}, {"member": "HfO2", "r²SCAN+rVV10": -1.49, "r²SCAN": -1.35, "PBEsol": -1.41, "LDA": -1.56, "HSE06": -1.36}, {"member": "ZrO2", "r²SCAN+rVV10": -1.72, "r²SCAN": -1.51, "PBEsol": -1.6, "LDA": -1.85, "HSE06": -1.42}], "agreement": {"margin": 0.015, "all methods": {"on_each_member's_sign": {"agree": 3, "disagree": 0}, "on_each_pair's_order": {"agree": 2, "disagree": 0, "too_close_to_tell": 1}}, "r²SCAN against r²SCAN+rVV10": {"on_each_member's_sign": {"agree": 3, "disagree": 0}, "on_each_pair's_order": {"agree": 3, "disagree": 0}, "mean_difference": 0.173, "mean_absolute_difference_as_percent_of_the_mean_size": 10.9, "mean_absolute_difference_in_changes_between_members_as_percent_of_their_mean_size": 30.4}, "PBEsol against r²SCAN+rVV10": {"on_each_member's_sign": {"agree": 3, "disagree": 0}, "on_each_pair's_order": {"agree": 3, "disagree": 0}, "mean_difference": 0.1, "mean_absolute_difference_as_percent_of_the_mean_size": 6.3, "mean_absolute_difference_in_changes_between_members_as_percent_of_their_mean_size": 17.4}, "LDA against r²SCAN+rVV10": {"on_each_member's_sign": {"agree": 3, "disagree": 0}, "on_each_pair's_order": {"agree": 3, "disagree": 0}, "mean_difference": -0.1, "mean_absolute_difference_as_percent_of_the_mean_size": 6.3, "mean_absolute_difference_in_changes_between_members_as_percent_of_their_mean_size": 26.1}, "HSE06 against r²SCAN+rVV10": {"on_each_member's_sign": {"agree": 3, "disagree": 0}, "on_each_pair's_order": {"agree": 2, "disagree": 0, "too_close_to_tell": 1}, "mean_difference": 0.22, "mean_absolute_difference_as_percent_of_the_mean_size": 13.8, "mean_absolute_difference_in_changes_between_members_as_percent_of_their_mean_size": 73.9}}}, {"quantity": "the polar phase's d33 with its plane clamped, in pm/V", "methods_and_checks": ["DFT, for one domain at 0 K, from structures that the learned potential PET-MAD proposed. Each functional has its own relaxations. Signs are for an axis along the polarisation, as counted from the fluorite structure. This quantity wasn't checked against measurements in HfO2 or ZrO2."], "members": [{"member": "Hf0.5Zr0.5O2", "r²SCAN+rVV10": -4.35, "r²SCAN": -3.83, "PBEsol": -4.2, "LDA": -4.64, "HSE06": -3.56}, {"member": "HfO2", "r²SCAN+rVV10": -3.93, "r²SCAN": -3.55, "PBEsol": -3.87, "LDA": -4.15, "HSE06": -3.5}, {"member": "ZrO2", "r²SCAN+rVV10": -4.89, "r²SCAN": -4.24, "PBEsol": -4.66, "LDA": -5.25, "HSE06": -3.81}], "agreement": {"margin": 0.05, "all methods": {"on_each_member's_sign": {"agree": 3, "disagree": 0}, "on_each_pair's_order": {"agree": 3, "disagree": 0}}, "r²SCAN against r²SCAN+rVV10": {"on_each_member's_sign": {"agree": 3, "disagree": 0}, "on_each_pair's_order": {"agree": 3, "disagree": 0}, "mean_difference": 0.517, "mean_absolute_difference_as_percent_of_the_mean_size": 11.8, "mean_absolute_difference_in_changes_between_members_as_percent_of_their_mean_size": 28.1}, "PBEsol against r²SCAN+rVV10": {"on_each_member's_sign": {"agree": 3, "disagree": 0}, "on_each_pair's_order": {"agree": 3, "disagree": 0}, "mean_difference": 0.147, "mean_absolute_difference_as_percent_of_the_mean_size": 3.3, "mean_absolute_difference_in_changes_between_members_as_percent_of_their_mean_size": 17.7}, "LDA against r²SCAN+rVV10": {"on_each_member's_sign": {"agree": 3, "disagree": 0}, "on_each_pair's_order": {"agree": 3, "disagree": 0}, "mean_difference": -0.29, "mean_absolute_difference_as_percent_of_the_mean_size": 6.6, "mean_absolute_difference_in_changes_between_members_as_percent_of_their_mean_size": 14.6}, "HSE06 against r²SCAN+rVV10": {"on_each_member's_sign": {"agree": 3, "disagree": 0}, "on_each_pair's_order": {"agree": 3, "disagree": 0}, "mean_difference": 0.767, "mean_absolute_difference_as_percent_of_the_mean_size": 17.5, "mean_absolute_difference_in_changes_between_members_as_percent_of_their_mean_size": 67.7}}}, {"quantity": "the tetragonal phase's mean static permittivity", "methods_and_checks": ["DFT, for one domain at 0 K, from structures that the learned potential PET-MAD proposed. Each functional has its own relaxations. Against measurements, the static permittivity of stress-free cells in r²SCAN+rVV10 had errors of −31 to +145% (8 values) in HfO2 and its alloys and −11 to +27% (6 values) in ZrO2 and its alloys."], "members": [{"member": "Hf0.5Zr0.5O2", "note": "In r²SCAN+rVV10, r²SCAN, PBEsol and HSE06 the tetragonal cell has distorted with the cell's own period, and only 46 to 61% of the Hf and Zr that could have eight bonds keep them. That can halve its permittivity. The other methods are in a less distorted form. In r²SCAN+rVV10 the tetragonal cell would deform if it were wholly free, so its permittivity is only that of a held cell. The other methods weren't tested for that. The tetragonal phase's ions don't respond linearly to fields of ±1 MV/cm in r²SCAN+rVV10, so its linear values may hold only for much smaller ones. The tetragonal phase's atoms moved further after its cell was relaxed, which leaves a stress of 0.6 GPa in PBEsol.", "PBEsol": 42.2, "LDA": 45.8, "HSE06": 38.8}, {"member": "HfO2", "note": "In every method the tetragonal cell has distorted with the cell's own period, and only 27 to 34% of the Hf and Zr that could have eight bonds keep them. That can halve its permittivity.", "r²SCAN+rVV10": 29.0, "r²SCAN": 30.5, "PBEsol": 31.2, "LDA": 27.9, "HSE06": 29.8}, {"member": "ZrO2", "r²SCAN+rVV10": 46.6, "r²SCAN": 53.2, "PBEsol": 50.0, "LDA": 38.6, "HSE06": 49.2}]}, {"quantity": "the monoclinic phase's mean static permittivity", "methods_and_checks": ["DFT, for one domain at 0 K, from structures that the learned potential PET-MAD proposed. Each functional has its own relaxations. Against measurements, the static permittivity of stress-free cells in r²SCAN+rVV10 had errors of −31 to +145% (8 values) in HfO2 and its alloys and −11 to +27% (6 values) in ZrO2 and its alloys."], "members": [{"member": "Hf0.5Zr0.5O2", "r²SCAN+rVV10": 18.9, "r²SCAN": 19.3, "PBEsol": 19.8, "LDA": 18.7, "HSE06": 18.6}, {"member": "HfO2", "r²SCAN+rVV10": 17.7, "r²SCAN": 18.1, "PBEsol": 18.7, "LDA": 17.8, "HSE06": 17.5}, {"member": "ZrO2", "r²SCAN+rVV10": 20.1, "r²SCAN": 20.5, "PBEsol": 21.0, "LDA": 19.7, "HSE06": 19.7}], "agreement": {"margin": 0.2, "all methods": {"on_each_member's_sign": {"agree": 3, "disagree": 0}, "on_each_pair's_order": {"agree": 3, "disagree": 0}}, "r²SCAN against r²SCAN+rVV10": {"on_each_member's_sign": {"agree": 3, "disagree": 0}, "on_each_pair's_order": {"agree": 3, "disagree": 0}, "mean_difference": 0.4, "mean_absolute_difference_as_percent_of_the_mean_size": 2.1, "mean_absolute_difference_in_changes_between_members_as_percent_of_their_mean_size": 0.0}, "PBEsol against r²SCAN+rVV10": {"on_each_member's_sign": {"agree": 3, "disagree": 0}, "on_each_pair's_order": {"agree": 3, "disagree": 0}, "mean_difference": 0.933, "mean_absolute_difference_as_percent_of_the_mean_size": 4.9, "mean_absolute_difference_in_changes_between_members_as_percent_of_their_mean_size": 4.2}, "LDA against r²SCAN+rVV10": {"on_each_member's_sign": {"agree": 3, "disagree": 0}, "on_each_pair's_order": {"agree": 3, "disagree": 0}, "mean_difference": -0.167, "mean_absolute_difference_as_percent_of_the_mean_size": 1.2, "mean_absolute_difference_in_changes_between_members_as_percent_of_their_mean_size": 20.8}, "HSE06 against r²SCAN+rVV10": {"on_each_member's_sign": {"agree": 3, "disagree": 0}, "on_each_pair's_order": {"agree": 3, "disagree": 0}, "mean_difference": -0.3, "mean_absolute_difference_as_percent_of_the_mean_size": 1.6, "mean_absolute_difference_in_changes_between_members_as_percent_of_their_mean_size": 8.3}}}]}